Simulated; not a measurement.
{"material": "Ca(001) on Hf-ended HfB₂(0001) (aluminium diboride structure)", "family": "metal films on borides", "design": {"metal": "Ca(001)", "substrate": "HfB2(0001):Hf"}, "interface": "Ca(001) on Hf-ended HfB₂(0001) (aluminium diboride structure)", "metal_structure": "fcc", "model": "A clean film on a clean face, at 0 K. It is strained to a common cell with at least six of its atoms to a layer, and never to a smaller one or a multiple of that, even where the two lattices match, so it usually meets the face at many different sites. The work of adhesion is the work to part them, or twice the metal's surface energy if that is less. The contact angle follows from it by the Young–Dupré equation.", "method": "r²SCAN+rVV10 with PAW at 450 eV, in the DFT code. The learned potential PET-MAD searched for the face's reconstruction and the film's placing, and DFT relaxed the lowest that it found, with the ceramic's lower half held and the film's outer layers rigid. There is no dipole correction. Each material's crystal and surface energy, and an insulator's band edges, were calculated once beforehand, and aren't among this design's timed runs.", "check_against_measurements": {"summary": "The work of adhesion was compared with published wetting, mostly read at second hand (Samsonov 1973, Passerone 2006 and 2007, and others). Nearly all is of liquid drops, whose works were divided by 0.78, the median ratio of the liquids' measured tensions to the calculated surface energies. On 18 pairs, changes were 1.21 J/m² off, against 1.36 for predicting none. All 18 were calculated to wet fully, though 13 were measured at over 90°, perhaps on oxidised faces. Each value is then twice the metal's surface energy, whatever the substrate. With one disputed pair, Cu on TiB₂, the method is no better than predicting no change. The height is unchecked. Those pairs are all on TiB₂, ZrB₂ and HfB₂, so the other borides are unchecked, as are films of Sb, Bi and compounds.", "properties": {"work of adhesion": {"bar": "missed, with an error in a change of 1.21 J/m² where at most 0.45 was allowed, and 55% of signs right where 80% were needed", "least_change_taken_as_resolved": "1.3 J/m²"}}}, "work_of_adhesion_J_per_m2": 1.1, "work_to_part_J_per_m2": 1.96, "work_to_part_before_sides_relax_J_per_m2": 1.99, "work_to_part_by_PET_MAD_J_per_m2": 2.13, "contact_angle_degrees": 0, "metal_surface_energy_J_per_m2": 0.55, "ceramic_surface_energy_mean_of_both_faces_J_per_m2": 4.41, "first_layer_above_highest_ceramic_atom_angstrom": 2.96, "first_layer_to_nearest_ceramic_atom": {"Ca–Hf": {"least_angstrom": 3.29, "mean_angstrom": 3.32}, "Ca–B": {"least_angstrom": 4.69, "mean_angstrom": 4.71}}, "in_the_top_angstrom_of_a_cell_of_the_bare_face": "1 Hf", "area_angstrom2": 93.5, "film_principal_strains": [0.0626, -0.0475], "angle_as_laid_between_film_shortest_in_plane_bond_and_face_shortest_repeat_degrees": 13.9, "k_mesh": [3, 2, 1], "structure_relaxed_by_PET_MAD": {"cell_angstrom": [[6.265, 5.425, 0.0], [-7.831, 8.138, 0.0], [0.0, 0.0, 31.092]], "elements": ["Hf", "Hf", "Hf", "Hf", "Hf", "Hf", "Hf", "Hf", "Hf", "Hf", "Hf", "B", "B", "B", "B", "B", "B", "B", "B", "B", "B", "B", "B", "B", "B", "B", "B", "B", "B", "B", "B", "B", "B", "Hf", "Hf", "Hf", "Hf", "Hf", "Hf", "Hf", "Hf", "Hf", "Hf", "Hf", "B", "B", "B", "B", "B", "B", "B", "B", "B", "B", "B", "B", "B", "B", "B", "B", "B", "B", "B", "B", "B", "B", "Hf", "Hf", "Hf", "Hf", "Hf", "Hf", "Hf", "Hf", "Hf", "Hf", "Hf", "B", "B", "B", "B", "B", "B", "B", "B", "B", "B", "B", "B", "B", "B", "B", "B", "B", "B", "B", "B", "B", "B", "Ca", "Ca", "Ca", "Ca", "Ca", "Ca", "Ca", "Ca", "Ca", "Ca", "Ca", "Ca", "Ca", "Ca", "Ca", "Ca", "Ca", "Ca", "Ca", "Ca", "Ca", "Ca", "Ca", "Ca"], "positions_angstrom": [[-4.707, 8.158, 14.08], [-3.12, 10.836, 14.08], [-3.12, 5.42, 14.074], [-1.571, 8.116, 14.071], [0.008, 10.864, 14.098], [-1.558, 2.693, 14.072], [0.004, 5.43, 14.093], [1.56, 8.165, 14.069], [-7.834, 8.131, 14.1], [1.575, 2.741, 14.068], [3.126, 5.436, 14.074], [-4.7, 6.335, 12.356], [-3.131, 9.042, 12.357], [-3.13, 3.619, 12.356], [-1.565, 6.327, 12.354], [-0.003, 9.048, 12.359], [4.7, 6.327, 12.357], [-0.0, 3.621, 12.358], [1.564, 6.336, 12.354], [-1.565, 11.757, 12.362], [-6.268, 9.047, 12.359], [3.136, 3.622, 12.353], [-3.136, 7.233, 12.354], [-1.564, 9.947, 12.36], [-1.563, 4.519, 12.355], [-0.001, 7.235, 12.357], [1.565, 9.954, 12.356], [0.002, 1.808, 12.359], [1.565, 4.528, 12.354], [3.13, 7.236, 12.356], [-6.266, 7.237, 12.361], [-4.7, 9.951, 12.356], [4.7, 4.52, 12.358], [-4.701, 8.141, 10.622], [-3.131, 10.853, 10.622], [-3.133, 5.428, 10.62], [-1.567, 8.14, 10.623], [-0.001, 10.854, 10.624], [-1.566, 2.714, 10.623], [-0.0, 5.428, 10.622], [1.565, 8.142, 10.622], [-0.0, 0.002, 10.624], [1.566, 2.716, 10.622], [3.132, 5.428, 10.62], [-4.698, 6.33, 8.891], [-3.132, 9.042, 8.891], [-3.132, 3.617, 8.891], [-1.566, 6.33, 8.891], [0.0, 9.042, 8.891], [4.698, 6.33, 8.891], [0.0, 3.617, 8.891], [1.566, 6.33, 8.891], [-1.566, 11.755, 8.891], [-6.265, 9.042, 8.891], [3.132, 3.617, 8.891], [-3.132, 7.234, 8.891], [-1.566, 9.947, 8.891], [-1.566, 4.521, 8.891], [0.0, 7.234, 8.891], [1.566, 9.947, 8.891], [0.0, 1.808, 8.891], [1.566, 4.521, 8.891], [3.132, 7.234, 8.891], [-6.265, 7.234, 8.891], [-4.698, 9.947, 8.891], [4.698, 4.521, 8.891], [-4.698, 8.138, 7.114], [-3.132, 10.851, 7.114], [-3.132, 5.425, 7.114], [-1.566, 8.138, 7.114], [0.0, 10.851, 7.114], [-1.566, 2.713, 7.114], [0.0, 5.425, 7.114], [1.566, 8.138, 7.114], [0.0, 0.0, 7.114], [1.566, 2.713, 7.114], [3.132, 5.425, 7.114], [-4.698, 6.33, 5.5], [-3.132, 9.043, 5.5], [-3.132, 3.617, 5.5], [-1.566, 6.33, 5.5], [0.001, 9.043, 5.5], [4.699, 6.33, 5.5], [0.001, 3.617, 5.5], [1.567, 6.33, 5.5], [-1.566, 11.755, 5.5], [-6.264, 9.043, 5.5], [3.133, 3.617, 5.5], [-3.133, 7.233, 5.5], [-1.567, 9.946, 5.5], [-1.567, 4.521, 5.5], [-0.001, 7.233, 5.5], [1.566, 9.946, 5.5], [-0.001, 1.808, 5.5], [1.566, 4.521, 5.5], [3.132, 7.233, 5.5], [-6.265, 7.233, 5.5], [-4.699, 9.946, 5.5], [4.698, 4.521, 5.5], [-6.247, 14.903, 17.061], [-3.556, 12.321, 17.06], [-8.95, 17.576, 17.061], [-3.098, 17.692, 17.053], [-0.426, 14.989, 17.064], [-5.835, 20.234, 17.062], [-6.023, 17.62, 20.026], [-3.355, 14.974, 20.022], [-0.78, 12.223, 20.019], [-9.153, 14.912, 20.027], [-6.491, 12.256, 20.026], [-3.914, 9.509, 20.016], [-6.263, 14.941, 22.818], [-3.653, 12.228, 22.818], [-8.874, 17.654, 22.818], [-3.131, 17.654, 22.818], [-0.521, 14.941, 22.818], [-5.741, 20.366, 22.818], [-6.002, 17.654, 25.592], [-3.392, 14.941, 25.592], [-0.782, 12.228, 25.592], [-9.134, 14.941, 25.592], [-6.524, 12.228, 25.592], [-3.914, 9.515, 25.592]]}, "structure_relaxed_by_DFT": {"cell_angstrom": [[6.265, 5.425, 0.0], [-7.831, 8.138, 0.0], [0.0, 0.0, 31.092]], "elements": ["Hf", "Hf", "Hf", "Hf", "Hf", "Hf", "Hf", "Hf", "Hf", "Hf", "Hf", "B", "B", "B", "B", "B", "B", "B", "B", "B", "B", "B", "B", "B", "B", "B", "B", "B", "B", "B", "B", "B", "B", "Hf", "Hf", "Hf", "Hf", "Hf", "Hf", "Hf", "Hf", "Hf", "Hf", "Hf", "B", "B", "B", "B", "B", "B", "B", "B", "B", "B", "B", "B", "B", "B", "B", "B", "B", "B", "B", "B", "B", "B", "Hf", "Hf", "Hf", "Hf", "Hf", "Hf", "Hf", "Hf", "Hf", "Hf", "Hf", "B", "B", "B", "B", "B", "B", "B", "B", "B", "B", "B", "B", "B", "B", "B", "B", "B", "B", "B", "B", "B", "B", "Ca", "Ca", "Ca", "Ca", "Ca", "Ca", "Ca", "Ca", "Ca", "Ca", "Ca", "Ca", "Ca", "Ca", "Ca", "Ca", "Ca", "Ca", "Ca", "Ca", "Ca", "Ca", "Ca", "Ca"], "positions_angstrom": [[-4.706, 8.161, 14.057], [-3.128, 10.827, 14.057], [-3.13, 5.417, 14.055], [-1.568, 8.109, 14.061], [-0.001, 10.866, 14.083], [-1.563, 2.683, 14.059], [0.0, 5.426, 14.083], [1.56, 8.17, 14.056], [-7.833, 8.123, 14.084], [1.566, 2.741, 14.059], [3.127, 5.434, 14.055], [-4.701, 6.332, 12.376], [-3.131, 9.039, 12.376], [-3.131, 3.616, 12.376], [-1.565, 6.324, 12.377], [-0.003, 9.044, 12.378], [4.7, 6.325, 12.378], [-0.002, 3.616, 12.379], [1.563, 6.332, 12.374], [-1.566, 11.752, 12.381], [-6.269, 9.044, 12.377], [3.133, 3.619, 12.375], [-3.134, 7.232, 12.375], [-1.564, 9.944, 12.376], [-1.564, 4.518, 12.375], [0.0, 7.234, 12.378], [1.562, 9.951, 12.377], [0.001, 1.807, 12.379], [1.563, 4.526, 12.377], [3.13, 7.234, 12.376], [-6.267, 7.236, 12.381], [-4.701, 9.949, 12.375], [4.699, 4.518, 12.375], [-4.7, 8.139, 10.641], [-3.132, 10.85, 10.641], [-3.132, 5.425, 10.642], [-1.566, 8.136, 10.642], [-0.001, 10.852, 10.641], [-1.566, 2.711, 10.642], [-0.0, 5.425, 10.641], [1.565, 8.14, 10.642], [-0.0, -0.001, 10.642], [1.565, 2.714, 10.642], [3.132, 5.426, 10.641], [-4.698, 6.33, 8.891], [-3.132, 9.042, 8.891], [-3.132, 3.617, 8.891], [-1.566, 6.33, 8.891], [0.0, 9.042, 8.891], [4.698, 6.33, 8.891], [0.0, 3.617, 8.891], [1.566, 6.33, 8.891], [-1.566, 11.755, 8.891], [-6.265, 9.042, 8.891], [3.132, 3.617, 8.891], [-3.132, 7.234, 8.891], [-1.566, 9.947, 8.891], [-1.566, 4.521, 8.891], [0.0, 7.234, 8.891], [1.566, 9.947, 8.891], [0.0, 1.808, 8.891], [1.566, 4.521, 8.891], [3.132, 7.234, 8.891], [-6.265, 7.234, 8.891], [-4.698, 9.947, 8.891], [4.698, 4.521, 8.891], [-4.698, 8.138, 7.114], [-3.132, 10.851, 7.114], [-3.132, 5.425, 7.114], [-1.566, 8.138, 7.114], [0.0, 10.851, 7.114], [-1.566, 2.713, 7.114], [0.0, 5.425, 7.114], [1.566, 8.138, 7.114], [0.0, 0.0, 7.114], [1.566, 2.713, 7.114], [3.132, 5.425, 7.114], [-4.698, 6.33, 5.5], [-3.132, 9.043, 5.5], [-3.132, 3.617, 5.5], [-1.566, 6.33, 5.5], [0.001, 9.043, 5.5], [4.699, 6.33, 5.5], [0.001, 3.617, 5.5], [1.567, 6.33, 5.5], [-1.566, 11.755, 5.5], [-6.264, 9.043, 5.5], [3.133, 3.617, 5.5], [-3.133, 7.233, 5.5], [-1.567, 9.946, 5.5], [-1.567, 4.521, 5.5], [-0.001, 7.233, 5.5], [1.566, 9.946, 5.5], [-0.001, 1.808, 5.5], [1.566, 4.521, 5.5], [3.132, 7.233, 5.5], [-6.265, 7.233, 5.5], [-4.699, 9.946, 5.5], [4.698, 4.521, 5.5], [-6.242, 14.939, 17.048], [-3.588, 12.266, 17.042], [-8.937, 17.579, 17.053], [-3.109, 17.673, 17.043], [-0.455, 14.982, 17.052], [-5.812, 20.286, 17.043], [-6.015, 17.633, 19.977], [-3.366, 14.955, 19.972], [-0.782, 12.218, 19.969], [-9.149, 14.916, 19.978], [-6.498, 12.246, 19.974], [-3.914, 9.505, 19.97], [-6.26, 14.937, 22.729], [-3.65, 12.225, 22.729], [-8.87, 17.65, 22.729], [-3.128, 17.65, 22.729], [-0.517, 14.937, 22.729], [-5.738, 20.363, 22.729], [-5.999, 17.65, 25.503], [-3.389, 14.937, 25.503], [-0.778, 12.225, 25.503], [-9.131, 14.937, 25.503], [-6.521, 12.225, 25.503], [-3.911, 9.512, 25.503]]}, "work_of_adhesion_is_capped": "The calculated work to part is larger than the metal's own work of cohesion, so the work of adhesion is the latter. The work to part is the interface's, and a margin of under about 0.1 J/m² doesn't settle which would break first.", "run_times": ["search of a film's placings with PET-MAD (123 atoms): 51 s on 16 vCPUs (AMD EPYC).", "r²SCAN+rVV10 relaxation of a slab, 5 runs (24 to 123 atoms): 48 to 185 s each on 16 vCPUs (AMD EPYC, Intel Xeon)."]}